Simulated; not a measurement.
{"material": "amorphous SiO₂/largely crystalline HfO₂ with an oxide layer of 50% Cs and 50% Tl", "family": "dipole layers between amorphous silica and largely crystalline hafnia", "design": {"dopant": "Tl", "codopant": "Cs", "share": 50}, "added_cations_1e14_per_cm2": {"Cs": 3.63, "Tl": 3.63}, "method": "Learned potentials made this structure. NEP89 quenched the two films, and PET-MAD relaxed them, and then, with every mass set to 25 u, melted the middle of the stack at 5000 K, held it at 3200 K for 4.5 ps, cooled it to 1400 K in 9 ps and then to 100 K, and relaxed it. r²SCAN at 500 eV (PAW, Γ point, dipole correction) then relaxed it for up to 12 steps, towards 0.12 eV/Å. Atoms tagged 0 stayed where the potentials put them, and those tagged 2 moved as one body. The undoped stacks' and crystalline oxides' values were calculated beforehand in the DFT code, with the same PAW files. A threshold shift is the vacuum step of a blank, which is the same stack with a layer of HfO₂, less this stack's.", "check_against_measurements": "This method missed its check: for six elements, differences between mean shifts were 0.32 V off, where 0.25 was allowed and predicting no change gives 0.44. That supports a large change's direction, and not its size. The other quantities are unchecked. No measured shift was compared for Cs. No measured shift was compared for Tl.", "limits": "There is no silicon channel, gate metal or fixed charge, and the layer was put at the interface by hand. The potentials have no explicit long-range electrostatics. PET-MAD's energies favour large dipoles more than r²SCAN's do, so it probably exaggerates differences between layers. The slab's free faces can set its gap. The melt's height is fixed by an assumed volume for each oxide, which the added thickness mostly repeats.", "note": "This is one small glass. Its step scatters from glass to glass by 0.6 to 1.2 V, depending on the layer, so only the mean of many is a prediction. A state's shares are as the DFT code divides it among the atoms, and another division would give other shares.", "zero_of_the_shifts": "The blank only adds HfO₂ to HfO₂, which should shift nothing, yet its vacuum step lies 0.26 ± 0.05 V from that of the stack with no layer, for an unknown cause. So the zero of these shifts is unsure by about that much, and those from the blank were mostly more negative than the measured ones.", "threshold_shift_of_all_cells_V": {"mean": -1.722, "standard_error": 0.103, "cells": 122, "mean_from_the_stack_with_no_layer": -1.457}, "r2SCAN": {"vacuum_step_hafnia_less_silica_eV": 2.29, "slab_gap_eV": 1.62, "highest_filled_state_shares": {"O": 0.55, "Si": 0.0, "Hf": 0.03, "Cs": 0.03, "Tl": 0.38}, "lowest_empty_state_shares": {"O": 0.71, "Si": 0.28, "Hf": 0.0, "Cs": 0.01, "Tl": 0.01}, "threshold_shift_V": -3.344, "largest_force_left_eV_per_angstrom": 0.102, "dopants": {"Cs": {"effective_coordination_number": 4.41, "oxygen_bond_angstrom": 2.97, "share_of_its_oxygens_on_Si": 0.15, "share_of_its_oxygens_on_Hf": 0.85}, "Tl": {"effective_coordination_number": 2.52, "oxygen_bond_angstrom": 2.362, "share_of_its_oxygens_on_Si": 0.0, "share_of_its_oxygens_on_Hf": 1.0}}, "Si_O_Si_bridges": 48, "oxygens_on_one_Si": 0, "O_O_bonds": 0}, "structure_from_the_learned_potentials": {"cell_angstrom": [10.5, 10.5, 30.0], "elements": "O Si O O O Si Si Si Si O O Si O O Si O O Si O O O Si O O O O O Si Si Si O O O O O Si O Si O Si O O O Si Si O O O Si Si O O Si O Si O O O O O O Si O O Si O O O O O O Si Hf O O Hf O Hf O Hf O O Hf O Hf O O O O O Hf Hf Hf O O Hf O O O Hf O Hf O Hf O O O O Hf Hf Hf Hf O Hf O O O Hf O O O O O Hf O Hf O O O O Hf O O O O Hf O O O O O Hf O O O Cs O Tl O Tl O Cs Cs Tl Tl Cs", "tags": "000101101000011110101101111000110100010111000001100111101000011001010111222211211122221111112221221122221111221112222112212122111112211121222211111111111111", "positions_angstrom": [[9.705, 2.914, 5.36], [5.353, 4.503, 6.771], [2.316, 9.972, 5.885], [6.142, 3.71, 10.684], [0.91, 6.389, 7.701], [9.222, 6.26, 11.892], [5.258, 10.446, 11.781], [0.956, 6.766, 6.102], [1.617, 7.037, 11.728], [6.154, 0.969, 7.967], [7.594, 1.298, 5.798], [10.492, 2.656, 8.511], [0.578, 3.699, 7.415], [7.652, 8.627, 10.363], [4.943, 2.66, 10.969], [1.525, 7.234, 10.125], [2.201, 10.082, 10.281], [9.18, 1.547, 6.137], [5.292, 10.093, 10.194], [6.654, 5.392, 6.392], [1.094, 3.66, 11.766], [2.291, 9.896, 11.893], [1.204, 1.643, 8.889], [1.006, 0.19, 12.524], [8.129, 7.313, 12.59], [5.581, 1.541, 11.973], [9.136, 4.635, 12.112], [7.882, 5.614, 7.397], [3.874, 9.891, 6.422], [2.011, 6.292, 8.887], [0.173, 6.748, 12.393], [6.42, 6.274, 10.055], [5.508, 2.968, 6.254], [2.597, 5.782, 12.057], [10.183, 0.298, 5.787], [0.75, 9.684, 6.351], [4.953, 0.424, 5.719], [7.74, 7.175, 9.656], [9.308, 1.839, 7.736], [2.416, 4.397, 11.2], [10.165, 0.059, 10.256], [3.689, 3.482, 11.585], [0.666, 5.363, 5.278], [6.073, 1.426, 6.401], [3.725, 6.947, 6.584], [9.153, 5.271, 6.553], [5.13, 4.514, 8.392], [2.259, 4.832, 9.632], [10.02, 3.409, 11.448], [10.303, 4.247, 6.094], [4.221, 5.457, 6.127], [9.89, 3.352, 9.843], [0.996, 0.085, 9.3], [8.921, 9.88, 12.417], [6.316, 4.747, 9.471], [3.804, 10.355, 7.986], [9.591, 1.964, 12.07], [2.442, 7.147, 5.648], [4.506, 8.368, 6.347], [0.769, 9.697, 7.984], [0.193, 8.203, 5.885], [7.761, 8.826, 11.979], [6.342, 9.453, 12.5], [7.91, 7.113, 8.048], [4.909, 0.551, 8.936], [2.207, 8.361, 12.393], [7.689, 4.542, 8.618], [4.38, 1.922, 9.645], [3.37, 6.848, 8.18], [3.76, 10.331, 12.403], [9.069, 6.486, 10.302], [10.031, 0.414, 11.831], [0.933, 6.549, 24.283], [0.925, 2.547, 22.715], [0.933, 5.072, 22.899], [4.431, 1.295, 24.295], [4.471, 6.218, 18.852], [2.713, 10.267, 19.405], [2.683, 5.398, 24.715], [0.945, 2.376, 20.541], [4.678, 0.923, 19.423], [7.974, 8.899, 19.042], [6.181, 3.958, 23.189], [6.183, 0.146, 24.721], [0.93, 1.292, 24.295], [7.929, 10.325, 22.901], [7.618, 0.951, 19.371], [2.654, 3.772, 20.98], [2.685, 8.964, 21.057], [0.791, 6.263, 18.889], [6.206, 5.008, 18.858], [4.295, 2.506, 20.605], [7.932, 6.548, 24.286], [4.428, 7.796, 22.707], [0.931, 10.327, 22.893], [9.692, 5.069, 19.476], [2.68, 2.588, 24.669], [7.926, 2.548, 22.709], [9.712, 1.253, 20.755], [9.659, 10.241, 19.312], [6.184, 7.838, 24.663], [7.93, 1.296, 24.293], [4.432, 10.323, 22.906], [2.681, 3.956, 23.193], [9.701, 3.758, 21.085], [4.361, 8.876, 19.033], [2.647, 1.246, 20.852], [6.213, 6.394, 20.673], [6.181, 9.21, 23.191], [9.68, 9.212, 23.179], [6.176, 10.042, 19.044], [2.733, 5.05, 19.035], [2.674, 10.287, 17.323], [4.432, 6.543, 24.29], [2.675, 7.841, 24.66], [9.674, 2.592, 24.671], [7.927, 7.798, 22.7], [0.946, 7.573, 20.579], [2.639, 4.909, 17.048], [9.682, 5.403, 24.713], [4.43, 5.072, 22.9], [6.078, 10.14, 17.11], [9.682, 7.843, 24.65], [4.473, 7.5, 20.522], [4.428, 2.544, 22.71], [2.68, 9.209, 23.185], [9.739, 10.298, 17.306], [0.833, 3.742, 19.022], [9.689, 6.44, 20.927], [0.94, 8.985, 19.15], [7.908, 7.561, 20.558], [9.682, 0.148, 24.711], [6.182, 5.396, 24.714], [9.673, 8.963, 21.038], [4.396, 3.699, 19.007], [8.046, 2.467, 20.591], [2.677, 0.146, 24.714], [6.175, 8.965, 21.004], [7.931, 5.075, 22.898], [0.934, 7.797, 22.696], [6.178, 2.589, 24.664], [9.679, 3.96, 23.194], [6.184, 3.356, 21.002], [0.982, 0.994, 19.035], [8.091, 3.706, 19.034], [7.926, 2.144, 16.556], [6.28, 4.826, 16.989], [0.902, 1.311, 16.662], [8.066, 6.216, 18.91], [4.28, 8.802, 16.485], [2.676, 6.46, 20.629], [4.435, 5.563, 14.952], [4.323, 2.194, 16.541], [0.958, 8.46, 16.81], [0.558, 4.83, 16.415], [7.896, 7.768, 16.328]]}, "structure_after_r2SCAN": {"cell_angstrom": [10.5, 10.5, 30.0], "elements": "O Si O O O Si Si Si Si O O Si O O Si O O Si O O O Si O O O O O Si Si Si O O O O O Si O Si O Si O O O Si Si O O O Si Si O O Si O Si O O O O O O Si O O Si O O O O O O Si Hf O O Hf O Hf O Hf O O Hf O Hf O O O O O Hf Hf Hf O O Hf O O O Hf O Hf O Hf O O O O Hf Hf Hf Hf O Hf O O O Hf O O O O O Hf O Hf O O O O Hf O O O O Hf O O O O O Hf O O O Cs O Tl O Tl O Cs Cs Tl Tl Cs", "tags": "000101101000011110101101111000110100010111000001100111101000011001010111222211211122221111112221221122221111221112222112212122111112211121222211111111111111", "positions_angstrom": [[9.705, 2.914, 5.36], [5.353, 4.503, 6.771], [2.316, 9.972, 5.885], [6.146, 3.703, 10.672], [0.91, 6.389, 7.701], [9.213, 6.247, 11.893], [5.264, 10.445, 11.776], [0.956, 6.766, 6.102], [1.611, 7.043, 11.72], [6.154, 0.969, 7.967], [7.594, 1.298, 5.798], [10.492, 2.656, 8.511], [0.578, 3.699, 7.415], [7.664, 8.633, 10.35], [4.942, 2.658, 10.959], [1.518, 7.235, 10.108], [2.206, 10.09, 10.269], [9.18, 1.547, 6.137], [5.299, 10.093, 10.179], [6.654, 5.392, 6.392], [1.093, 3.634, 11.727], [2.294, 9.91, 11.892], [1.204, 1.643, 8.889], [1.01, 0.207, 12.501], [8.107, 7.295, 12.559], [5.598, 1.54, 11.942], [9.134, 4.623, 12.099], [7.882, 5.614, 7.397], [3.874, 9.891, 6.422], [2.011, 6.292, 8.887], [0.162, 6.757, 12.359], [6.414, 6.28, 10.038], [5.508, 2.968, 6.254], [2.582, 5.78, 12.02], [10.183, 0.298, 5.787], [0.75, 9.684, 6.351], [4.953, 0.424, 5.719], [7.746, 7.178, 9.661], [9.308, 1.839, 7.736], [2.409, 4.392, 11.185], [10.156, 0.065, 10.251], [3.69, 3.484, 11.552], [0.666, 5.363, 5.278], [6.073, 1.426, 6.401], [3.725, 6.947, 6.584], [9.153, 5.271, 6.553], [5.13, 4.514, 8.392], [2.255, 4.825, 9.605], [10.012, 3.396, 11.452], [10.303, 4.247, 6.094], [4.221, 5.457, 6.127], [9.878, 3.345, 9.833], [0.99, 0.085, 9.313], [8.928, 9.862, 12.406], [6.316, 4.75, 9.476], [3.804, 10.355, 7.986], [9.565, 1.957, 12.064], [2.442, 7.147, 5.648], [4.506, 8.368, 6.347], [0.769, 9.697, 7.984], [0.193, 8.203, 5.885], [7.766, 8.816, 11.976], [6.346, 9.451, 12.471], [7.91, 7.113, 8.048], [4.909, 0.551, 8.936], [2.21, 8.371, 12.351], [7.689, 4.542, 8.618], [4.386, 1.926, 9.624], [3.37, 6.848, 8.18], [3.763, 10.358, 12.373], [9.06, 6.462, 10.292], [10.028, 0.41, 11.84], [0.94, 6.737, 23.674], [0.932, 2.735, 22.106], [0.94, 5.26, 22.29], [4.438, 1.483, 23.686], [4.485, 6.369, 18.286], [2.719, 10.442, 18.79], [2.69, 5.587, 24.106], [0.945, 2.561, 19.939], [4.708, 1.094, 18.836], [7.98, 9.062, 18.429], [6.187, 4.146, 22.58], [6.19, 0.335, 24.112], [0.936, 1.48, 23.686], [7.936, 10.514, 22.292], [7.634, 1.108, 18.774], [2.647, 3.95, 20.37], [2.7, 9.145, 20.433], [0.78, 6.45, 18.277], [6.198, 5.124, 18.397], [4.289, 2.664, 20.011], [7.938, 6.736, 23.676], [4.435, 7.984, 22.098], [0.938, 10.515, 22.284], [9.692, 5.247, 18.892], [2.687, 2.777, 24.06], [7.933, 2.736, 22.1], [9.726, 1.423, 20.152], [9.653, 10.423, 18.722], [6.19, 8.026, 24.054], [7.937, 1.485, 23.684], [4.439, 10.511, 22.297], [2.688, 4.145, 22.584], [9.714, 3.929, 20.481], [4.366, 9.05, 18.393], [2.643, 1.418, 20.225], [6.205, 6.57, 20.108], [6.188, 9.398, 22.582], [9.687, 9.401, 22.57], [6.183, 10.212, 18.436], [2.728, 5.226, 18.482], [2.683, 10.523, 16.7], [4.439, 6.731, 23.681], [2.682, 8.029, 24.051], [9.68, 2.781, 24.062], [7.934, 7.986, 22.091], [0.942, 7.76, 19.973], [2.653, 5.067, 16.474], [9.689, 5.591, 24.104], [4.437, 5.26, 22.291], [6.1, 10.341, 16.494], [9.688, 8.032, 24.041], [4.466, 7.692, 19.921], [4.435, 2.732, 22.101], [2.687, 9.397, 22.576], [9.748, 10.462, 16.69], [0.832, 3.924, 18.405], [9.696, 6.623, 20.334], [0.955, 9.167, 18.524], [7.905, 7.736, 19.97], [9.689, 0.337, 24.102], [6.188, 5.585, 24.104], [9.68, 9.148, 20.412], [4.35, 3.851, 18.418], [8.065, 2.631, 19.988], [2.683, 0.334, 24.105], [6.176, 9.152, 20.379], [7.938, 5.264, 22.289], [0.94, 7.986, 22.088], [6.185, 2.777, 24.055], [9.686, 4.148, 22.585], [6.194, 3.579, 20.321], [0.976, 1.185, 18.416], [8.148, 3.85, 18.434], [7.918, 2.297, 15.952], [6.306, 4.905, 16.516], [0.893, 1.542, 16.092], [8.04, 6.37, 18.362], [4.283, 9.099, 15.809], [2.667, 6.643, 20.031], [4.563, 5.788, 14.641], [4.319, 2.423, 16.029], [0.896, 8.701, 16.177], [0.568, 5.045, 15.893], [7.87, 7.836, 15.893]]}, "run_times": ["melt and quench of 2 cells with the learned potential PET-MAD, 64 runs (156 atoms): 1,880 to 4,487 s each on 4 vCPUs (AMD EPYC, Intel Xeon).", "r²SCAN relaxation, 124 runs (156 atoms): 123 to 1,184 s each on 16 vCPUs (AMD EPYC, Intel Xeon).", "HSE06 single point, 4 runs (156 atoms): 455 to 1,571 s each on 16 vCPUs (AMD EPYC, Intel Xeon)."]}